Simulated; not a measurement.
{"formula": "KNi2S2", "space_group": "I4/mmm", "property": "optical response and colour of a metal", "method": {"name": "r²SCAN", "program": "dft", "known_error": "In our tests on 21 metals, its reflectance near 633 nm missed the measured one by 4 percentage points in the median, but by 19 to 28 in copper, TiN and AuAl₂, and in an earlier test by 38 in VN."}, "notes": ["The spectrum is that of independent particles, without local fields or spin–orbit coupling. The free electrons' damping isn't calculated, but taken as 0.1 eV. The transitions between bands are smeared by 0.1 eV, and their lifetimes, which would smooth peaks and dips, are left out.", "A reflectance is a flat surface's at normal incidence, and the colour is that of its mirror reflection in daylight. They and ε are means over polarisations. The film is free-standing and has that mean ε, and the sunlight is AM1.5G. The sphere is far smaller than the wavelength, and a value for a range is a mean over photon energy. The dip is the lowest clear local minimum from 390 to 750 nm, and its place is only rough.", "These are the figures of the magnetic order that is given, and can change much with that order. The plasma energy and colour can be far off if the moments are false.", "The lowest plasmon is taken as the first energy at which ε₁ rises through zero with an ε₂ under 2, or under 5 if that zero is sharp. The strongest peak of energy loss can lie far higher.", "The remaining notes are on the crystal's structure and ground state.", "r²SCAN can give a metal moments that are too large, or that the real one lacks, and can choose the wrong order."], "caution": "The crystal's structure or ground state is in some doubt; see the notes after the results.", "structure": {"cell": {"a": 3.708, "c": 13.137}, "sites": [["K", "2a", 0, 0, 0], ["Ni", "4d", 0, 0.5, 0.25], ["S", "4e", 0, 0, 0.3513]], "relaxed_in": "r²SCAN", "starting_structure": "a measured one from the Crystallography Open Database"}, "values": {"unscreened_plasma_energy_of_free_electrons_eV": 2.28, "least_unscreened_plasma_energy_over_polarisations_eV": 1.71, "polarisation_of_plasmon_and_onset": "across c", "lowest_plasmon_eV": 2.97, "interband_onset_eV": null, "width_of_clear_window_above_plasmon_eV": 0.0, "reflectance_percent": {"450 nm": 45, "550 nm": 31, "633 nm": 25, "650 nm": 25}, "permittivity_at_633_nm": {"ε1": 4.1, "ε2": 5.3}, "dip_in_reflectance": {"wavelength_nm": 400, "reflectance_percent": 8}, "interband_ε2": {"0.5 eV": 5.2, "0.75 eV": 7.0, "1 eV": 5.2, "1.25 eV": 4.2, "1.5 eV": 6.2, "2 eV": 5.2, "3 eV": 0.71, "5 eV": 6.6}, "colour_CIELAB": {"L*": 61, "a*": -2, "b*": -12, "C*": 12}, "sunlight_absorbed_by_an_opaque_piece_percent": 72, "daylight_through_a_10_nm_film_percent": 54, "width_of_hyperbolic_range_eV": 0.14, "absorption_of_a_small_sphere_in_water_um2_per_um3": {"400 to 700 nm": 21, "700 to 1350 nm": 7.2}, "mean_interband_ε2_from_800_to_2500_nm": 5.4}, "ground_state": {"method": "r²SCAN", "program": "dft", "energy_above_hull_meV_per_atom": 41, "magnetic_order": "ferromagnetic", "kind_of_order_is_decided_in_this_method": false}, "notes_on_the_results": {"notes": ["The free electrons' plasma energy is 2.28 eV (2.5 across c and 1.7 along c). The plasmon is given for light polarised across c, where the crystal conducts best. That polarisation's ε₁ first rises through zero at 0.70 eV, but with an ε₂ of 11 that is too damped to count as a plasmon. The lowest zero that is sharp, or has little loss, is the plasmon at 2.97 eV. By axis, the lowest plasmons are: 2.97 eV (a zero at 0.70 eV is too damped) across c and none under 8 eV (a zero at 0.78 eV is too damped) along c.", "Up to 8 eV, the mean ε₂ of the transitions between bands has local peaks of 7.0 at 0.8 eV, 6.5 at 1.6 eV, 7.4 at 2.2 eV and 6.9 at 5.1 eV. For light polarised across c, the ε₂ of the transitions between bands is already over 1 at 0.3 eV, the lowest energy that is looked at, so no onset is given. But it falls under 1 higher up. Counting only energies below 5 eV, it stays there longest from 2.98 eV, and that stretch ends at 3.81 eV. It is over 1 at the plasmon, so no clear window, in which it would stay under 1, opens there.", "At 633 nm, by axis, ε is 4.2 + 7.6i across c and 4.0 + 0.59i along c. Depending on the polarisation, it reflects 31% across c and 11% along c, a contrast of 20 points.", "Between 0.5 and 5 eV, a small sphere of it in water absorbs with its most prominent peak at 2.79 eV, where its cross-section for each volume is 80 μm² per μm³ and ε is −2.7 + 2.2i for the polarisation that absorbs most. The sphere's plasmon needs ε₁ near −3.5 and a small ε₂.", "From 2.71 eV to 2.85 eV the crystal is hyperbolic: ε₁ is negative for one polarisation and positive for another, and in both larger in size than ε₂. The loss matters least at 2.76 eV, where ε is −3.3 + 2.7i across c and 5.5 + 0.20i along c. Its lower end is set by the negative ε₁, and just beyond it ε is −4.5 + 4.7i across c. Its upper end is set by the negative ε₁, and just beyond it ε is −1.4 + 1.5i across c.", "The remaining notes are on the crystal's structure and ground state.", "The magnetic order is undecided, since the lowest states are too close to rank with confidence."]}, "run_times": {"this_property": ["r²SCAN single point with independent-particle optics (5 atoms, 1,024 k-points, 38 empty bands, spin-polarised): 14 min on 4 vCPUs (AMD EPYC)."]}}